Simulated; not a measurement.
{"formula": "Rh5Ga4Ge", "space_group": "P4/mmm", "property": "optical response and colour of a metal", "method": {"name": "r²SCAN", "program": "dft", "known_error": "In our tests on 21 metals, its reflectance near 633 nm missed the measured one by 4 percentage points in the median, but by 19 to 28 in copper, TiN and AuAl₂, and in an earlier test by 38 in VN."}, "notes": ["The spectrum is that of independent particles, without local fields or spin–orbit coupling. The free electrons' damping isn't calculated, but taken as 0.1 eV. The transitions between bands are smeared by 0.1 eV, and their lifetimes, which would smooth peaks and dips, are left out.", "A reflectance is a flat surface's at normal incidence, and the colour is that of its mirror reflection in daylight. They and ε are means over polarisations. The film is free-standing and has that mean ε, and the sunlight is AM1.5G. The sphere is far smaller than the wavelength, and a value for a range is a mean over photon energy.", "The lowest plasmon is taken as the first energy at which ε₁ rises through zero with an ε₂ under 2, or under 5 if that zero is sharp. The strongest peak of energy loss can lie far higher. Over 8 eV ε₁ often grazes zero, so the plasmon can be many eV wide, and another zero could have counted. Its energy hasn't been tested against measurement."], "structure": {"cell": {"a": 2.95, "c": 15.716}, "sites": [["Rh", "1a", 0, 0, 0], ["Rh", "2g", 0, 0, 0.1963], ["Rh", "2g", 0, 0, 0.3978], ["Ga", "2h", 0.5, 0.5, 0.0984], ["Ga", "2h", 0.5, 0.5, 0.2957], ["Ge", "1d", 0.5, 0.5, 0.5]], "relaxed_in": "r²SCAN", "starting_structure": "a calculated one from the Alexandria database"}, "values": {"unscreened_plasma_energy_of_free_electrons_eV": 4.61, "least_unscreened_plasma_energy_over_polarisations_eV": 4.39, "polarisation_of_plasmon_and_onset": "along c", "lowest_plasmon_eV": 19.85, "interband_onset_eV": null, "reflectance_percent": {"450 nm": 48, "550 nm": 48, "633 nm": 48, "650 nm": 48}, "permittivity_at_633_nm": {"ε1": 2.3, "ε2": 16}, "interband_ε2": {"0.5 eV": 79, "0.75 eV": 34, "1 eV": 25, "1.25 eV": 19, "1.5 eV": 17, "2 eV": 15, "3 eV": 13, "5 eV": 5.0}, "colour_CIELAB": {"L*": 75, "a*": 1, "b*": 0, "C*": 1}, "sunlight_absorbed_by_an_opaque_piece_percent": 44, "daylight_through_a_10_nm_film_percent": 28, "width_of_hyperbolic_range_eV": 0.0, "absorption_of_a_small_sphere_in_water_um2_per_um3": {"400 to 700 nm": 16, "700 to 1350 nm": 6.8}, "mean_interband_ε2_from_800_to_2500_nm": 29}, "ground_state": {"method": "r²SCAN", "program": "dft", "energy_above_hull_meV_per_atom": 63, "magnetic_order": "none"}, "notes_on_the_results": {"notes": ["The free electrons' plasma energy is 4.61 eV (4.4 across c and 5.0 along c). The plasmon is given for light polarised along c, where the crystal conducts best. That polarisation's ε₁ first rises through zero at 2.23 eV, but with an ε₂ of 13 that is too damped to count as a plasmon. The lowest zero that is sharp, or has little loss, is the plasmon at 19.85 eV.", "Up to 8 eV, the mean ε₂ of the transitions between bands has a local peak of 13 at 6.2 eV. For light polarised along c, the ε₂ of the transitions between bands is already over 1 at 0.3 eV, the lowest energy that is looked at, so no onset is given. A clear window, in which it stays under 1 just above the plasmon, is looked for only where the plasmon lies under 5 eV.", "At 633 nm, by axis, ε is 4.3 + 16i across c and −1.7 + 16i along c. Depending on the polarisation, it reflects 46% across c and 52% along c, a contrast of 6 points.", "Between 0.5 and 5 eV, a small sphere of it in water absorbs with its most prominent peak at 4.30 eV, where its cross-section for each volume is 51 μm² per μm³ and ε is 0.40 + 6.1i. The sphere's plasmon needs ε₁ near −3.5 and a small ε₂.", "From 1.41 eV to 2.23 eV, ε₁ is negative for one polarisation and positive for another, and that is the widest of several such stretches. But to count as hyperbolic it has to be larger in size than ε₂ in both, and no such range is 0.05 eV wide. Within that stretch it comes nearest at 1.79 eV, where ε is 2.9 + 16i across c and −2.4 + 14i along c."]}, "run_times": {"this_property": ["r²SCAN single point with independent-particle optics (10 atoms, 484 k-points, 242-point k-mesh for the optics, 145 bands, k·p interpolation between the k-points): 94 s on 4 vCPUs (AMD EPYC)."]}}